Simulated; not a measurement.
{"formula": "TiRuIrAl", "space_group": "F-43m", "property": "lattice thermal conductivity", "of": {"temperature_K": 300}, "method": {"name": "the phonons' Boltzmann equation with three-phonon, four-phonon and isotope scattering, and wave-like tunnelling between branches, on forces from r²SCAN", "program": "The DFT code, phono3py 4.13 and FourPhonon 1.3, with our own scripts for the force constants", "known_error": "In our test of r²SCAN near 300 K on 44 crystals that are bonded in three dimensions, it lay typically 13% above single crystals' measured values and 50% above polycrystals', and one in ten was off by a factor of 2."}, "notes": ["The conductivity is a mean over directions, for the perfect lattice as it is at 0 K, whether or not that survives to this temperature.", "The force constants were fitted to the forces in 84 randomly displaced supercells, with Born charges found by perturbation theory with r²SCAN.", "The strongest bonds set the cubic forces' share, which says little of a loosely held atom.", "The carriers' medians are weighted by the heat that each mode carries, and that of the free path needn't be the product of the other two. These medians follow whichever modes still carry the heat, so more scattering can raise them.", "Branches are counted from the lowest at each wavevector.", "The phonons' mesh has 3,375 wavevectors, and a listed mode's share of the heat is that of all its equivalent wavevectors together. The modes nearest Γ also stand for the longer waves that the mesh misses, so their shares, and those of the lowest frequencies, depend on the mesh.", "The grains' walls are taken to scatter every phonon.", "The crystal is taken as perfectly ordered, and any mixing of its elements on one kind of site, as in a solid solution, would usually lower the conductivity, and greatly if their masses differ widely.", "Wavevectors q are in the reciprocal axes of the conventional cell.", "The values leave out spin–orbit coupling.", "The remaining notes are on the crystal's structure and ground state.", "In an intermetallic compound, boride, carbide or silicide of a transition metal, the gap in r²SCAN can be too wide as well as too narrow."], "structure": {"cell": {"a": 6.061}, "sites": [["Ti", "4a", 0, 0, 0], ["Ru", "4c", 0.25, 0.25, 0.25], ["Ir", "4d", 0.75, 0.75, 0.75], ["Al", "4b", 0.5, 0.5, 0.5]], "relaxed_in": "r²SCAN", "starting_structure": "a calculated one from the Open Quantum Materials Database"}, "values": {"conductivity_W_per_m_K": 24, "isotopically_pure_conductivity_W_per_m_K": 26, "conductivity_in_100_nm_grains_W_per_m_K": 13, "frequency_below_which_heat_is_carried_in_100_nm_grains_cm-1": {"50%": 113, "90%": 290}, "percent_of_heat_by_the_lowest_three_branches_in_100_nm_grains": 76, "lattice_thermal_diffusivity_mm2_per_s": 9.1, "isochoric_heat_capacity_MJ_per_m3_K": 2.66, "heat_carriers": {"median_free_path_nm": 72, "median_speed_km_per_s": 3.2, "median_lifetime_ps": 23, "percent_of_heat_capacity_that_carries_half_the_heat": 1.7}, "frequency_below_which_heat_is_carried_cm-1": {"50%": 92, "90%": 207}, "percent_of_heat_by_frequency_cm-1": {"0 to 50": 26, "50 to 100": 31, "100 to 150": 29, "150 to 200": 4, "200 to 250": 2, "250 to 300": 4, "over 300": 5}, "percent_of_heat_by_branch": {"1": 28, "2": 25, "3": 33, "4": 2, "5": 2, "6": 1, "7 to 12": 9}, "modes_that_carry_the_most_heat": [{"branch": 3, "at": "q = (1/15, 1/15, 1/15)", "equivalent_wavevectors": 8, "frequency_cm-1": 40, "speed_km_per_s": 6.1, "lifetime_ps": 140, "percent_of_heat": 7.0}, {"branch": 3, "at": "q = (2/15, 0, 0)", "equivalent_wavevectors": 6, "frequency_cm-1": 46, "speed_km_per_s": 6.0, "lifetime_ps": 120, "percent_of_heat": 4.2}, {"branch": 3, "at": "q = (1/5, 1/15, 1/15)", "equivalent_wavevectors": 24, "frequency_cm-1": 74, "speed_km_per_s": 5.5, "lifetime_ps": 32, "percent_of_heat": 2.8}, {"branch": 1, "at": "q = (1/5, 1/15, 1/15)", "equivalent_wavevectors": 24, "frequency_cm-1": 43, "speed_km_per_s": 3.4, "lifetime_ps": 69, "percent_of_heat": 2.3}, {"branch": 3, "at": "q = (2/15, 2/15, 0)", "equivalent_wavevectors": 12, "frequency_cm-1": 64, "speed_km_per_s": 5.8, "lifetime_ps": 42, "percent_of_heat": 2.2}, {"branch": 2, "at": "q = (1/15, 1/15, 1/15)", "equivalent_wavevectors": 8, "frequency_cm-1": 23, "speed_km_per_s": 3.6, "lifetime_ps": 120, "percent_of_heat": 2.1}, {"branch": 1, "at": "q = (1/15, 1/15, 1/15)", "equivalent_wavevectors": 8, "frequency_cm-1": 23, "speed_km_per_s": 3.6, "lifetime_ps": 120, "percent_of_heat": 2.1}, {"branch": 2, "at": "q = (1/5, 1/15, 1/15)", "equivalent_wavevectors": 24, "frequency_cm-1": 43, "speed_km_per_s": 3.5, "lifetime_ps": 58, "percent_of_heat": 2.1}], "heat_capacity_weighted_anharmonic_linewidth_percent_of_frequency": 0.32, "cubic_forces_at_classical_thermal_displacements_percent_of_harmonic": 9, "four_phonon_percent_of_heat_carrying_phonons_scattering": 2, "tunnelling_percent_of_conductivity": 0}, "ground_state": {"method": "r²SCAN", "program": "dft", "energy_above_hull_meV_per_atom": 0, "magnetic_order": "none"}, "notes_on_the_results": {"notes": ["The conductivity would be 2% higher without four-phonon scattering, and 2% lower in the relaxation-time approximation.", "Our own correction for the longest sound waves, which phono3py's mesh samples poorly, gives 9% of the conductivity.", "By the fitted force constants, the lowest optical mode at Γ is 215 cm⁻¹, with 46% of its kinetic energy on Ir and 43% on Ru; and the lowest mode of the waves that double the cell, at L, is 127 cm⁻¹, moving the atoms mostly across the wavevector, with 90% of its kinetic energy on Ir. A mode can be low because its atoms are heavy, so these shares needn't show which atom is held most loosely.", "A separate calculation of its harmonic spectrum, by frozen waves, found no imaginary mode at its own wavevectors."]}, "run_times": {"this_property": ["Drawing of randomly displaced supercells: 1 s on 4 vCPUs (Intel Xeon).", "r²SCAN single point, 80 runs: from 10 s (16 atoms, 96 k-points) to 43 s (32 atoms, 90 k-points) on 16 vCPUs (AMD EPYC), summing to 26 min.", "r²SCAN single point, 8 runs (16 atoms): from 21 s (4×4×4 k-mesh) to 33 s (72 k-points) on 4 vCPUs (AMD EPYC), summing to 3.1 min.", "r²SCAN DFPT permittivity and Born charges with their ground state (4 atoms, 9×9×9 k-mesh, 14×14×14 k-mesh for the density and further k-points of its own for the field's response): 32 s on 4 vCPUs (AMD EPYC).", "phono3py and FourPhonon, phonon Boltzmann transport with three-phonon scattering and randomly sampled four-phonon processes, after a fit of force constants to given forces (4 atoms, 3,375 three-phonon q-points): 79 s on 16 vCPUs (Intel Xeon).", "Together these used 7.4 vCPU-hours."]}}